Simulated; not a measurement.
{"formula": "KSr(CO3)F", "space_group": "P-6m2", "property": "phonon spectrum", "method": {"name": "harmonic phonons by finite displacements in r²SCAN", "program": "Our DFT code for the forces and phonopy 4.13 for the interpolation, with our own scripts for the force constants and sums", "known_error": "In our tests of r²SCAN, 11 of 136 crystals with a measured structure had an imaginary mode, and in 7 crystals whose lowest mode was at 20i to 73i cm⁻¹, VASP's lay within 9 cm⁻¹ of it."}, "notes": ["The force constants are from frozen waves at 12 distinct wavevectors, on a superlattice that is at least 18 Å across.", "The LO–TO splitting is from Born charges and ε∞ found by perturbation theory in our DFT code with r²SCAN.", "The optical frequencies at Γ are without the shift of the longitudinal modes.", "The zone's boundary is listed only where a wave doubles the cell.", "The dispersion's lines are in the reciprocal axes of the conventional cell, and run from Γ up to the wave that doubles the primitive cell. A point with * is interpolated, which is least sure for the lowest branches, and can make a real mode imaginary. At ζ = 0 the longitudinal modes have their shift for that direction.", "A negative frequency is an imaginary one.", "Wavevectors q are in the reciprocal axes of the conventional cell.", "The remaining notes are on the crystal's structure and ground state.", "The gap in r²SCAN is typically 20 to 30% too narrow, by our tests."], "caution": "Some of these results are doubtful; see the notes after them.", "structure": {"cell": {"a": 5.247, "c": 4.71}, "sites": [["K", "1a", 0, 0, 0], ["Sr", "1d", "1/3", "2/3", 0.5], ["C", "1f", "2/3", "1/3", 0.5], ["O", "3k", 0.8086, 0.1914, 0.5], ["F", "1c", "1/3", "2/3", 0]], "relaxed_in": "r²SCAN", "starting_structure": "a measured one from the Crystallography Open Database"}, "values": {"has_imaginary_modes": true, "most_imaginary_frequency_cm-1": -43, "most_imaginary_at": "q = (1/4, 1/4, 1/2)", "highest_frequency_cm-1": 1519, "optical_frequencies_at_gamma_cm-1": [66, 66, 104, 104, 105, 116, 116, 133, 202, 202, 223, 376, 706, 706, 863, 1070, 1442, 1442], "highest_longitudinal_frequency_at_gamma_cm-1": 1519, "frequencies_at_zone_boundary_cm-1": {"L": [-42, 22, 85, 87, 97, 98, 110, 151, 172, 181, 200, 225, 232, 250, 412, 707, 719, 866, 1065, 1430, 1474], "M": [38, 56, 78, 79, 92, 105, 112, 112, 127, 137, 194, 202, 244, 251, 376, 707, 721, 862, 1065, 1434, 1513], "A": [59, 59, 68, 68, 101, 101, 118, 118, 122, 139, 202, 202, 223, 232, 432, 705, 705, 868, 1070, 1438, 1438]}, "dispersion_cm-1": {"(ζ, 0, 0)": {"ζ = 0": [0, 0, 0, 66, 104, 104, 104, 105, 116, 117, 133, 202, 223, 283, 376, 706, 709, 863, 1070, 1442, 1519], "ζ = 1/8*": [21, 24, 48, 63, 100, 105, 106, 108, 118, 121, 133, 202, 228, 279, 376, 706, 711, 863, 1069, 1440, 1518], "ζ = 1/4": [39, 40, 65, 74, 96, 108, 108, 109, 122, 135, 142, 202, 238, 270, 376, 706, 715, 862, 1068, 1437, 1516], "ζ = 3/8*": [39, 51, 75, 80, 93, 106, 111, 111, 125, 136, 174, 201, 247, 256, 376, 707, 720, 862, 1066, 1435, 1514], "ζ = 1/2": [38, 56, 78, 79, 92, 105, 112, 112, 127, 137, 194, 202, 244, 251, 376, 707, 721, 862, 1065, 1434, 1513]}, "(ζ, ζ, 0)": {"ζ = 0": [0, 0, 0, 66, 104, 104, 104, 105, 116, 117, 133, 202, 223, 283, 376, 706, 709, 863, 1070, 1442, 1519], "ζ = 1/6*": [44, 44, 59, 89, 94, 106, 106, 113, 126, 135, 149, 204, 241, 264, 376, 708, 716, 862, 1067, 1439, 1513], "ζ = 1/4": [33, 57, 77, 88, 98, 103, 106, 120, 134, 134, 178, 210, 242, 252, 376, 710, 719, 862, 1065, 1444, 1505], "ζ = 1/3*": [27, 63, 84, 84, 100, 102, 105, 127, 131, 139, 191, 221, 224, 254, 376, 712, 718, 862, 1065, 1449, 1499], "ζ = 1/2": [38, 56, 78, 79, 92, 105, 112, 112, 127, 137, 194, 202, 244, 251, 376, 707, 721, 862, 1065, 1434, 1513]}, "(0, 0, ζ)": {"ζ = 0": [0, 0, 0, 66, 66, 104, 104, 116, 116, 130, 169, 202, 202, 223, 441, 706, 706, 867, 1070, 1442, 1442], "ζ = 1/8*": [20, 20, 50, 66, 66, 106, 106, 114, 114, 139, 173, 202, 202, 223, 440, 706, 706, 867, 1070, 1441, 1441], "ζ = 1/4": [38, 38, 67, 67, 86, 109, 109, 112, 112, 148, 192, 202, 202, 223, 438, 705, 705, 867, 1070, 1440, 1440], "ζ = 3/8*": [53, 53, 68, 68, 104, 104, 110, 116, 116, 145, 202, 202, 220, 223, 434, 705, 705, 868, 1070, 1439, 1439], "ζ = 1/2": [59, 59, 68, 68, 101, 101, 118, 118, 122, 139, 202, 202, 223, 232, 432, 705, 705, 868, 1070, 1438, 1438]}}, "density_of_states": {"bin_width_cm-1": 100, "percent_of_modes": [23, 26, 16, 2, 3, 0, 0, 10, 5, 0, 5, 0, 0, 0, 8, 1], "percent_imaginary": 1.6}, "mean_frequency_cm-1": null, "zero_point_energy_meV_per_atom": null, "vibrational_entropy_J_per_K_mol_atoms": null, "isochoric_heat_capacity_J_per_K_mol_atoms": null}, "ground_state": {"method": "r²SCAN", "program": "our DFT code", "energy_above_hull_meV_per_atom": 8, "magnetic_order": "none"}, "notes_on_the_results": {"notes": ["There are imaginary modes at 3 of the 12 wavevectors that were calculated. The lowest calculated mode is 43i cm⁻¹ at q = (1/4, 1/4, 1/2). It has 51% of its kinetic energy on F, 28% on O and 13% on K. F moves furthest. So the crystal would distort at 0 K, unless zero-point motion prevents it. Heat can make such a structure stable, which harmonic phonons can't show.", "The sums over the modes don't count as values, since they need every mode to be real. With every imaginary mode, which is 1.6% of all, taken as a real one of the same size, the sums over the zone give a mean frequency of 406 cm⁻¹, a zero-point energy of 75.5 meV per atom, and at 298 K an entropy of 28.2 and a heat capacity of 18.4 J/(K·mol of atoms). The lowest gap in the spectrum runs from 283 to 376 cm⁻¹."]}, "run_times": {"this_property": ["Our DFT code, r²SCAN single point, 11 runs (7 atoms, 384 k-points): 14 to 35 s each on 4 vCPUs (Intel Xeon), summing to 4.9 min.", "Our DFT code, r²SCAN single point, 79 runs: from 8 s (14 atoms, 192 k-points) to 54 s (28 atoms, 96 k-points) on 16 vCPUs, summing to 39 min.", "Our DFT code, r²SCAN DFPT permittivity and Born charges with their ground state (7 atoms, 5×5×5 k-mesh, further k-points of its own for the field's response): 15 s on 4 vCPUs (AMD EPYC).", "phonopy, phonon spectrum and thermal properties from given force constants (7 atoms): 2 s on 4 vCPUs (AMD EPYC).", "phonopy, phonon density of states from given force constants (7 atoms): 2 s on 4 vCPUs (AMD EPYC).", "phonopy, phonon dispersion from given force constants (7 atoms): 2 s on 4 vCPUs (AMD EPYC).", "Together these used 11 vCPU-hours."]}}